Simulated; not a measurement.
{"formula": "Cs4SrCl6", "space_group": "R-3c", "property": "effective masses", "method": {"name": "r²SCAN+rVV10 without spin–orbit coupling or phonons, as the bare bands' conductivity masses, averaged over each edge's carriers at 300 K", "program": "The DFT code and BoltzTraP2 26.3.1", "known_error": "We have no test on bands as narrow as its holes', whose masses depend strongly on the functional, and whose real carriers often hop as small polarons, while in our tests the electrons' masses of 12 semiconductors were 8% off HSE06's."}, "notes": ["A carrier's mass is the harmonic mean over directions.", "The distance to the next band is the least at one k-point, among the states within 0.1 eV of the edge.", "A density-of-states mass gives the effective density of states at 300 K, and can lie under the conductivity mass where a band isn't parabolic.", "Spin–orbit coupling splits a degenerate valence top, and can make the holes' density-of-states mass lighter.", "The remaining notes are on the crystal's structure and ground state.", "The gap of a halide in r²SCAN+rVV10 is typically 25 to 35% too narrow, by our tests."], "structure": {"cell": {"a": 13.064, "c": 16.629}, "sites": [["Cs", "6a", 0, 0, 0.25], ["Cs", "18e", 0.3703, 0, 0.25], ["Sr", "6b", 0, 0, 0], ["Cl", "36f", 0.0262, 0.1906, 0.3994]], "relaxed_in": "r²SCAN+rVV10", "starting_structure": "a calculated one from the Alexandria database"}, "values": {"electron_mass_mₑ": 0.46, "electron_masses_by_direction_mₑ": {"in the ab plane": 0.47, "along c": 0.46}, "electron_density_of_states_mass_mₑ": 0.45, "effective_density_of_conduction_states_at_300_K_per_cm3": 7.7e+18, "conduction_bottom_at": "Γ", "distance_to_the_next_conduction_band_eV": 0.61, "hole_mass_mₑ": 21, "hole_masses_by_direction_mₑ": {"in the ab plane": 20, "along c": 26}, "hole_density_of_states_mass_mₑ": 17, "effective_density_of_valence_states_at_300_K_per_cm3": 1.8e+21, "valence_top_at": "Γ", "distance_to_the_next_valence_band_eV": 0.0}, "ground_state": {"method": "r²SCAN+rVV10", "program": "dft", "energy_above_hull_meV_per_atom": 15, "magnetic_order": "none"}, "notes_on_the_results": {"notes": ["Two bands meet at the valence top, to within 5 meV."]}, "run_times": {"this_property": ["r²SCAN+rVV10 single point with band energies, 5 runs (22 atoms, 3×3×3 k-mesh): from 12 s (bands at 14 k-points) to 1.7 min (bands at 320 k-points) on 16 vCPUs (Intel Xeon), summing to 4.2 min.", "BoltzTraP2, band interpolation and Boltzmann transport (22 atoms, 21 bands, 113 irreducible k-points): 4 s on 4 vCPUs (Intel Xeon).", "Together these used 68 vCPU-minutes."]}}